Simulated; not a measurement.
{"formula": "Y2O3", "space_group": "Ia-3", "property": "the elastic constants, and the bulk, shear and Young's moduli", "method": {"name": "small strains, starting from the crystal as relaxed in RPBE", "program": "our DFT code", "run_in": "RPBE", "as_run": ["Our DFT code strained the relaxed crystal, in RPBE."], "in_general": "The cell is strained slightly along each independent direction, its atoms are relaxed, and the elastic constants are read from the stresses, in the ground state's own method and magnetic order. The moduli are Hill's means for a dense polycrystal at 0 K. They say how a perfect crystal gives at first, and nothing of when it yields or breaks. Our DFT code, VASP or ABINIT gives the forces and stresses, and our own scripts fit the constants to them. Outside our DFT code they also relax the atoms, and they correct VASP's stress for its cutoff."}, "notes": ["Our DFT code strained the relaxed crystal, in RPBE."], "structure": {"cell": {"a": 10.744}, "sites": [["Y", "8a", 0, 0, 0], ["Y", "24d", 0.2829, 0, 0.25], ["O", "48e", 0.0982, 0.1408, 0.63]], "relaxed_in": "RPBE", "starting_structure": "a measured one from the Crystallography Open Database"}, "values": {"bulk_modulus_in_GPa": 128, "shear_modulus_in_GPa": 61, "Young's_modulus_in_GPa": 157}, "notes_on_the_results": {"notes": ["Elastic constants in GPa (atoms relaxed under strains of about 1%): C₁₁ = 199, C₁₂ = 93.1, C₄₄ = 66.7.", "A polycrystal, by Hill's mean: bulk modulus 128 GPa, shear modulus 60.7 GPa, Young's modulus 157 GPa, Poisson's ratio 0.30."]}, "run_times": {"this_calculation": ["Our DFT code, RPBE relaxation in a fixed cell for the elastic constants, 3 runs (40 atoms, 32 k-points): from 5 s (1 step) to 75 s (5 steps) on 16 vCPUs, summing to 1.9 min."]}}